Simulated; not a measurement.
{"formula": "KIn3Cr2O8(OH)6", "space_group": "R-3m", "property": "elastic stiffness", "method": {"name": "r²SCAN, from the stresses under strains of about 1% with the atoms relaxed, at 0 K", "program": "dft", "known_error": "In our tests of r²SCAN on semiconductors and insulators without moments, the bulk modulus was typically 6% from the measured one (167 crystals), and the shear modulus 4%, mostly too high (57)."}, "notes": ["The constants are the independent ones, in Voigt's notation, with x along a and y in the plane of a and b.", "The first three moduli are a polycrystal's, as Hill's means of Reuss's and Voigt's bounds, and they give the sound speeds and the Debye temperature. The hydrostatic bulk modulus is a single crystal's, in the limit of zero pressure. The minimum conductivity is Cahill's estimate of what vibrations alone would carry in the same solid fully disordered, at high temperature, and isn't the crystal's.", "An elastically stable crystal can still have unstable vibrations.", "The remaining notes are on the crystal's structure and ground state.", "In a chromate or an alkali metal's vanadate, the gap in r²SCAN can be too wide, as four were by 15 to 23% in our tests."], "structure": {"cell": {"a": 7.824, "c": 17.673}, "sites": [["K", "3a", 0, 0, 0], ["In", "9d", 0.5, 0, 0.5], ["Cr", "6c", 0, 0, 0.3169], ["O", "6c", 0, 0, 0.4087], ["O", "18h", 0.1139, 0.8861, 0.7157], ["O", "18h", 0.127, 0.873, 0.1327], ["H", "18h", 0.1385, 0.8615, 0.5519]], "relaxed_in": "r²SCAN", "starting_structure": "a calculated one from the Materials Cloud three-dimensional crystals database, as copied in the data set Massive Atomic Diversity"}, "values": {"bulk_modulus_GPa": 42.4, "shear_modulus_GPa": 27.7, "young_modulus_GPa": 68.2, "poisson_ratio": 0.23, "elastically_stable": true, "elastic_constants_GPa": {"C11": 103, "C12": 30.9, "C13": 20.6, "C33": 53.6, "C44": 22.4, "C14": -0.8}, "density_g_per_cm3": 3.82, "hydrostatic_bulk_modulus_GPa": 39.9, "bulk_modulus_bounds_GPa": [39.9, 44.9], "shear_modulus_bounds_GPa": [26.7, 28.7], "universal_anisotropy_index": 0.49, "bulk_over_shear_modulus": 1.53, "young_moduli_along_x_y_z_GPa": [89.5, 89.5, 47.3], "linear_compressibilities_along_x_y_z_per_TPa": [5.21, 5.21, 14.6], "longitudinal_sound_speed_km_per_s": 4.56, "transverse_sound_speed_km_per_s": 2.69, "mean_sound_speed_km_per_s": 2.98, "debye_temperature_K": 388, "minimum_lattice_thermal_conductivity_W_per_m_K": 1.1}, "ground_state": {"method": "r²SCAN", "program": "dft", "energy_above_hull_meV_per_atom": 0, "magnetic_order": "none"}, "run_times": {"this_property": ["r²SCAN relaxation in a fixed cell for the elastic constants, 5 runs (26 atoms, 4×4×4 k-mesh): from 10 s (3 steps) to 21 s (5 steps) on 16 vCPUs (AMD EPYC), summing to 90 s."]}}